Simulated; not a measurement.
{"conductor": "Mo (bcc)", "grain_boundary": "asymmetric 52.2° boundary (3 -4 0)/(2 -11 10) (Σ75)", "guest": "C", "series": ["One C atom in each repeat of the asymmetric 52.2° boundary (3 -4 0)/(2 -11 10) (Σ75) of Mo (bcc)"], "method_of_the_energies": "Plane-wave PAW DFT in our DFT code, at 0 K, without vibrations or spin–orbit coupling. The periodic cell has 296 atoms, and two boundaries about 16 Å apart, which an inversion makes alike. r²SCAN relaxed its atoms (to 0.015 eV/Å, on a coarser mesh, and without the program's test for saddles) and its third vector. The energies are single points on a mesh of 14 k-points in the whole zone, in a single layer along the normal, with a Gaussian smearing of 0.15 eV extrapolated to none, and with the search for lower electronic states on. Those in PBEsol and RPBE are on r²SCAN's structures, scaled evenly to each method's own bulk volume. The plane waves fade out smoothly around 540 eV in r²SCAN, 510 eV in PBEsol and 510 eV in RPBE. The segregation energy is the cost of moving the guest to the boundary from the perfect crystal, so a negative one favours the boundary. In the perfect crystal the guest has the lowest of 2 forms that r²SCAN relaxed, in holes that a learned potential proposed or in an atom's place. That cell is fixed, and has 144 sites and 64 k-points. Any of the host's atoms that are gained or lost count at the bulk's energy. The clean boundary has the same cutoffs and k-points.", "method_of_the_resistance": "Landauer transmission at zero bias between two semi-infinite perfect crystals, from plane-wave PAW DFT in our DFT code, in r²SCAN, PBEsol and LAK (the meta-GGA of Lebeda, Aschebrock and Kümmel), all on one structure. The junction's potential comes from a slab of 437 atoms, with about 15 Å or more of each crystal, k-points that span 38 Å or more, a Gaussian smearing of 0.1 eV and no search for lower electronic states. Each crystal's potential comes from a bulk run of its own. The plane waves fade out smoothly around 540 eV in r²SCAN, 510 eV in PBEsol and 570 eV in LAK. The conductance per area, G, is averaged over the electrons' energies at 300 K, with the atoms at rest, and is summed over 32 inequivalent k-points in r²SCAN, on a fixed mesh of 10×6. With G₁ and G₂ the perfect crystals' ballistic conductances, the specific resistance is 1/G − (1/G₁ + 1/G₂)/2, a formula that takes the arriving electrons' directions to be randomised. 1 fΩ m² is 10⁻¹⁵ Ω m². The junction is one boundary of the periodic cell, cut midway to the next on each side, and not relaxed again. The program's second, refined self-consistent run was left out.", "structure_found_by": "The clean boundary is the lowest that r²SCAN relaxed after a search on learned potentials. The learned potential PET-MAD relaxed one C atom in each of 250 of the boundary's holes, which gave 140 unlike sites that lie within 4 Å of its plane and beside a disturbed atom. This series takes that potential's three lowest, and others spread evenly over its ranks. This one was number 42 from the lowest, and r²SCAN relaxed it, with no annealing. The guests repeat with the cell.", "tests": "For three lone O and C atoms at such boundaries in Ru and Cu, finer meshes at the boundary changed the segregation energy by at most 0.025 eV (2.5%). A finer sum over k-points, with 15 Å of each crystal in place of 11, changed the added resistance by at most 3% of itself. Thicker grains weren't tested with a guest. Without one, grains about 1.7 times as thick changed the resistance by 7% in MoSi2, by 4% in Cu and by under 2% in seven other conductors. On 15 ordered grain boundaries in 11 conductors, 25 Å of each crystal in the slab changed the resistance by at most 0.5%. As a second code, SIESTA with TBtrans repeated 21 of our smaller general boundaries and faults in PBEsol, on the same structures and by the same formula. Of those, 9 had guests, and all were drawn at random. Our DFT code's whole resistance differed from SIESTA's by a median 0.9%, and by at most 19%.", "lab_check": "We found no usable measurement of what a known amount of an impurity adds to a boundary's resistance. On elemental metals' clean boundaries this method missed its lab check, as in earlier studies, since real polycrystals resisted up to several times as much. These energies haven't been compared with measurements.", "geometry": {"chosen": "At random, from the boundaries with unlike planes on the two sides that fit a small periodic cell, are turned by over 15° and lie over 10° from a symmetric one, leaving out those near Σ3 to Σ11. It stands for a general boundary, but isn't a draw from a real film's.", "lower grain": {"plane": "(3 -4 0)", "along_x": "[0 0 -1]"}, "upper grain": {"plane": "(2 -11 10)", "along_x": "[-1 -2 -2]"}, "disorientation_deg": 52.2, "that_smallest_equivalent_rotation's_axis_from_the_boundary's_normal_deg": 90, "sigma": 75, "largest_strain_of_either_grain_in_the_plane_percent": 0.0, "r²SCAN_lattice_constants_A": [3.151, 3.151, 3.151]}, "guests_per_nm2": 0.67, "segregation_energy_eV": {"r²SCAN": -1.46, "PBEsol": -1.45, "RPBE": -1.35}, "resistance": {"r²SCAN": {"specific_resistance_fOhm_m2": 0.975, "conductance_per_fOhm_m2": 0.5482, "perfect_crystal's_ballistic_conductance_per_fOhm_m2": {"lower grain": 1.19, "upper grain": 1.17}, "percent_of_channels_reflected": {"lower grain": 53.8, "upper grain": 53.1}, "percent_that_must_reflect_for_want_of_a_channel_at_the_same_wavevector_of_this_cell": {"lower grain": 6.0, "upper grain": 4.0}, "change_in_the_resistance_on_every_other_k_point_percent": 0.2}, "PBEsol": {"specific_resistance_fOhm_m2": 0.932, "conductance_per_fOhm_m2": 0.5701, "perfect_crystal's_ballistic_conductance_per_fOhm_m2": {"lower grain": 1.22, "upper grain": 1.21}, "percent_of_channels_reflected": {"lower grain": 53.5, "upper grain": 52.8}, "percent_that_must_reflect_for_want_of_a_channel_at_the_same_wavevector_of_this_cell": {"lower grain": 5.0, "upper grain": 4.0}, "change_in_the_resistance_on_every_other_k_point_percent": 0.6}, "LAK": {"specific_resistance_fOhm_m2": 1.03, "conductance_per_fOhm_m2": 0.5226, "perfect_crystal's_ballistic_conductance_per_fOhm_m2": {"lower grain": 1.15, "upper grain": 1.13}, "percent_of_channels_reflected": {"lower grain": 54.4, "upper grain": 53.6}, "percent_that_must_reflect_for_want_of_a_channel_at_the_same_wavevector_of_this_cell": {"lower grain": 6.0, "upper grain": 4.0}, "change_in_the_resistance_on_every_other_k_point_percent": 0.2}}, "its_range_across_methods_as_percent_of_their_mean": 10.4, "resistivity_that_one_such_boundary_across_a_line_every_10_nm_would_add_uOhm_cm": {"r²SCAN": 9.75, "PBEsol": 9.32, "LAK": 10.3}, "the_clean_boundary": {"r²SCAN_energy_J_m2": 2.03, "specific_resistance_fOhm_m2": {"r²SCAN": 0.945, "PBEsol": 0.906, "LAK": 0.999}}, "added_resistance": {"fOhm_m2": {"r²SCAN": 0.03, "PBEsol": 0.025, "LAK": 0.035}, "as_percent_of_the_clean": {"r²SCAN": 3.2, "PBEsol": 2.8, "LAK": 3.5}, "agreement": "Every method has the resistance rise.", "fOhm_m2_on_every_other_k_point": {"r²SCAN": 0.035, "PBEsol": 0.032, "LAK": 0.039}}, "the_boundary": {"about": "In r²SCAN, against the perfect crystal with as many atoms. An atom is disturbed if its dozen or so nearest neighbours lie, as a root mean square, over 0.27 Å from their places on either side. Those counts, the distances and the holes are of the host's atoms alone. A guest's neighbours reach to 1.25 times its shortest bond to another element, allowing for the atoms' sizes.", "guests": [{"height_over_the_boundary's_plane_A": -2.5, "neighbours_A": [["Mo", 2.01], ["Mo", 2.04], ["Mo", 2.12], ["Mo", 2.13], ["Mo", 2.16], ["Mo", 2.18]], "Voronoi_volume_A3": 9.4, "Bader_charge_e": -1.57}], "the_guest_in_the_bulk": {"sort": "an added atom", "neighbours_A": [["Mo", 1.95], ["Mo", 1.95], ["Mo", 2.18], ["Mo", 2.18], ["Mo", 2.18], ["Mo", 2.18]], "Voronoi_volume_A3": 9.2, "Bader_charge_e": -1.56}, "farthest_that_a_host_atom_moved_A": 0.5, "with_the_guests": {"repeat's_area_A2": 148.9, "excess_volume_A3_per_A2": 0.27, "disturbed_atoms_per_nm2": 32.2, "thickness_of_their_layer_A": 6.5, "change_in_pairs_within_3.8_A_per_nm2": {"Mo–Mo": -8.1}, "shortest_distances_A": {"Mo–Mo": {"here": 2.39, "in_the_bulk": 2.73}}, "roomiest_hole's_distance_to_its_atoms_A": {"here": 2.24, "in_the_bulk": 1.76}}, "clean": {"repeat's_area_A2": 148.9, "excess_volume_A3_per_A2": 0.23, "disturbed_atoms_per_nm2": 31.6, "thickness_of_their_layer_A": 5.2, "change_in_pairs_within_3.8_A_per_nm2": {"Mo–Mo": -7.4}, "shortest_distances_A": {"Mo–Mo": {"here": 2.39, "in_the_bulk": 2.73}}, "roomiest_hole's_distance_to_its_atoms_A": {"here": 2.23, "in_the_bulk": 1.76}}}, "structure": {"repeat_in_the_plane_A": [[9.4523, 0.0, 0.0], [-3.1508, 15.7539, 0.0]], "lower_crystal": {"fills_the_heights_below_A": -0.158, "vectors_A": [[-3.1508, 0.0, 0.0], [0.0, -15.7539, 0.0], [1.5754, -2.2055, 0.3151]], "atoms_A": [["Mo", 4.726, 7.877, 0.0]]}, "atoms_between_A": [["Mo", 4.725, 7.873, -0.009], ["Mo", -1.575, 7.877, 0.0], ["Mo", 1.576, 7.881, 0.009], ["Mo", 6.325, 5.657, 0.285], ["Mo", 3.186, 5.674, 0.3], ["Mo", 0.031, 5.677, 0.308], ["Mo", 1.617, 3.467, 0.6], ["Mo", 4.763, 3.466, 0.6], ["Mo", 7.915, 3.46, 0.609], ["Mo", 3.172, 1.254, 0.921], ["Mo", 6.313, 1.256, 0.925], ["Mo", 0.016, 1.256, 0.926], ["Mo", 4.702, 14.809, 1.286], ["Mo", -1.595, 14.807, 1.288], ["Mo", 1.555, 14.811, 1.293], ["Mo", 6.254, 12.616, 1.602], ["Mo", -0.042, 12.632, 1.611], ["Mo", 3.099, 12.623, 1.616], ["Mo", -1.601, 10.398, 1.873], ["Mo", 4.663, 10.398, 1.884], ["Mo", 1.537, 10.407, 1.926], ["Mo", 6.293, 8.128, 2.179], ["Mo", 0.008, 8.181, 2.21], ["Mo", 3.15, 8.178, 2.222], ["Mo", 4.76, 5.986, 2.518], ["Mo", 7.92, 5.976, 2.52], ["Mo", 1.618, 5.98, 2.535], ["Mo", 3.212, 3.809, 2.787], ["Mo", 6.362, 3.815, 2.789], ["Mo", 0.06, 3.805, 2.796], ["Mo", 1.623, 1.586, 3.08], ["Mo", 4.766, 1.58, 3.103], ["Mo", 7.908, 1.572, 3.109], ["Mo", 6.25, 15.16, 3.506], ["Mo", -0.036, 15.123, 3.522], ["Mo", 3.082, 15.135, 3.532], ["Mo", 4.665, 12.978, 3.858], ["Mo", -1.698, 12.956, 3.86], ["Mo", 1.487, 12.991, 3.867], ["Mo", 6.226, 10.531, 3.933], ["Mo", -0.083, 10.762, 4.076], ["Mo", 3.064, 10.723, 4.103], ["Mo", -1.585, 8.449, 4.355], ["Mo", 1.614, 8.457, 4.425], ["Mo", 4.691, 8.457, 4.438], ["Mo", 6.397, 6.257, 4.784], ["Mo", 3.238, 6.279, 4.794], ["Mo", 0.094, 6.253, 4.814], ["Mo", 4.864, 4.137, 5.011], ["Mo", 8.021, 4.128, 5.03], ["Mo", 1.72, 4.116, 5.03], ["C", 6.162, 12.176, 5.137], ["Mo", 0.143, 1.933, 5.168], ["Mo", 3.294, 1.925, 5.177], ["Mo", 6.406, 1.949, 5.184], ["Mo", -1.659, 15.512, 5.716], ["Mo", 4.469, 15.497, 5.86], ["Mo", 1.371, 15.42, 6.144], ["Mo", 2.91, 13.275, 6.158], ["Mo", -0.202, 13.3, 6.183], ["Mo", 4.586, 11.16, 6.205], ["Mo", 1.406, 11.034, 6.22], ["Mo", -1.805, 11.132, 6.23], ["Mo", -0.086, 8.804, 6.341], ["Mo", 6.154, 13.689, 6.455], ["Mo", 6.272, 8.757, 6.463], ["Mo", 3.185, 8.75, 6.663], ["Mo", 4.955, 6.573, 7.132], ["Mo", -1.325, 6.6, 7.2], ["Mo", 3.477, 4.318, 7.239], ["Mo", 8.235, 1.921, 7.241], ["Mo", 1.808, 6.406, 7.243], ["Mo", 0.297, 4.203, 7.272], ["Mo", 2.01, 1.953, 7.285], ["Mo", 6.662, 4.429, 7.303], ["Mo", 5.143, 2.19, 7.337], ["Mo", 1.1, 8.825, 8.413], ["Mo", -1.597, 9.497, 8.433], ["Mo", 5.222, 10.191, 8.454], ["Mo", 2.65, 11.073, 8.478], ["Mo", -0.027, 11.713, 8.529], ["Mo", 4.164, 13.242, 8.574], ["Mo", 6.791, 12.406, 8.596], ["Mo", -1.148, 14.723, 8.637], ["Mo", 1.483, 13.943, 8.642], ["Mo", 5.657, 15.443, 8.809], ["Mo", 6.163, 0.351, 8.981], ["Mo", 3.48, 1.053, 9.237], ["Mo", 0.729, 1.948, 9.417], ["Mo", 7.562, 2.745, 9.47], ["Mo", 2.297, 4.142, 9.563], ["Mo", 4.944, 3.414, 9.581], ["Mo", -0.318, 4.947, 9.671], ["Mo", 3.932, 6.325, 9.713], ["Mo", 6.507, 5.646, 9.713], ["Mo", 1.38, 6.988, 10.123], ["Mo", -1.204, 7.748, 10.212], ["Mo", 5.628, 8.446, 10.246], ["Mo", 3.069, 9.237, 10.426], ["Mo", 0.436, 10.035, 10.608], ["Mo", 7.259, 10.734, 10.663], ["Mo", 4.639, 11.472, 10.71], ["Mo", 2.008, 12.237, 10.793], ["Mo", -0.637, 12.964, 10.842], ["Mo", 6.193, 13.697, 10.91], ["Mo", 3.55, 14.42, 11.013], ["Mo", 0.901, 15.12, 11.134], ["Mo", 1.399, 0.103, 11.266], ["Mo", 8.197, 0.837, 11.372], ["Mo", 5.569, 1.569, 11.485], ["Mo", 2.923, 2.306, 11.617], ["Mo", 0.289, 3.066, 11.727], ["Mo", 7.113, 3.802, 11.813], ["Mo", 4.482, 4.54, 11.884], ["Mo", 1.881, 5.254, 12.012], ["Mo", -0.755, 5.99, 12.143], ["Mo", 6.089, 6.718, 12.213], ["Mo", 3.499, 7.463, 12.341], ["Mo", 0.884, 8.202, 12.498], ["Mo", -1.741, 8.94, 12.592], ["Mo", 5.117, 9.674, 12.691], ["Mo", 2.516, 10.424, 12.801], ["Mo", -0.122, 11.175, 12.907], ["Mo", 6.699, 11.911, 12.989], ["Mo", 4.079, 12.638, 13.072], ["Mo", 1.438, 13.369, 13.175], ["Mo", -1.201, 14.106, 13.269], ["Mo", 5.612, 14.83, 13.371], ["Mo", 2.974, 15.555, 13.476], ["Mo", 3.494, 0.538, 13.588], ["Mo", 0.849, 1.267, 13.695], ["Mo", 7.664, 2.0, 13.797], ["Mo", 5.038, 2.738, 13.905], ["Mo", 2.416, 3.475, 14.008], ["Mo", -0.215, 4.21, 14.116], ["Mo", 6.609, 4.945, 14.223], ["Mo", 4.003, 5.683, 14.323], ["Mo", 1.389, 6.417, 14.444], ["Mo", -1.236, 7.152, 14.554], ["Mo", 5.603, 7.894, 14.662], ["Mo", 3.0, 8.634, 14.775], ["Mo", 0.377, 9.376, 14.885], ["Mo", 7.202, 10.112, 14.993], ["Mo", 4.587, 10.85, 15.095], ["Mo", 1.967, 11.587, 15.198], ["Mo", -0.666, 12.322, 15.3], ["Mo", 6.154, 13.055, 15.398], ["Mo", 3.521, 13.787, 15.498], ["Mo", 0.888, 14.516, 15.601], ["Mo", -1.749, 15.247, 15.705]], "upper_crystal": {"fills_the_heights_above_A": 15.757, "vectors_A": [[-9.4523, 0.0, 0.0], [3.1508, -15.7539, 0.0], [-2.6256, 0.7352, 0.105]], "atoms_A": [["Mo", 1.402, -0.507, 15.705]]}}, "run_times": ["relaxations of the guest in the boundary's holes, on the learned potential PET-MAD (296 atoms): 658 s on 32 vCPUs (AMD EPYC).", "r²SCAN relaxation of the boundary with its guest, in our DFT code (296 atoms): 28 s on one H200.", "r²SCAN single points of the grains' perfect crystals, in our DFT code, 2 runs (1 atoms): 7 to 11 s each on one H200.", "r²SCAN relaxation of the clean boundary, in our DFT code (294 atoms): 13 s on one H200.", "relaxations of the guest in the perfect crystal's holes, on the learned potential PET-MAD (145 atoms): 44 s on 32 vCPUs (AMD EPYC).", "r²SCAN relaxation of the guest in the perfect crystal, in our DFT code, 2 runs (144 to 145 atoms): 14 to 24 s each on one H200.", "r²SCAN single point of the perfect supercell, in our DFT code, 2 runs (144 atoms): 8 to 79 s each on one H200.", "r²SCAN single point of the guest in the perfect crystal, in our DFT code (145 atoms): 89 s on one H200.", "PBEsol relaxation of the bulk, in our DFT code (1 atoms): 7 s on 16 vCPUs (AMD EPYC).", "PBEsol single point of the guest in the perfect crystal, in our DFT code (145 atoms): 55 s on one H200.", "PBEsol single point of the perfect supercell, in our DFT code (144 atoms): 38 s on one H200.", "RPBE relaxation of the bulk, in our DFT code (1 atoms): 9 s on 16 vCPUs (AMD EPYC).", "RPBE single point of the guest in the perfect crystal, in our DFT code (145 atoms): 60 s on one H100.", "RPBE single point of the perfect supercell, in our DFT code (144 atoms): 38 s on one H200.", "r²SCAN single point of the bicrystal with its guests, in our DFT code (296 atoms): 163 s on one H200.", "PBEsol single point of the bicrystal with its guests, in our DFT code (296 atoms): 86 s on one H200.", "PBEsol single points of the grains' perfect crystals, in our DFT code (1 atoms): 12 s on one H200.", "RPBE single point of the bicrystal with its guests, in our DFT code (296 atoms): 92 s on one H200.", "RPBE single points of the grains' perfect crystals, in our DFT code (1 atoms): 12 s on one H200.", "r²SCAN single point of the bicrystal, in our DFT code (294 atoms): 154 s on one H200.", "PBEsol single point of the bicrystal, in our DFT code (294 atoms): 83 s on one H200.", "RPBE single point of the bicrystal, in our DFT code (294 atoms): 97 s on one H100.", "r²SCAN transmission in our DFT code, 2 runs (436 to 437 atoms): 520 to 521 s each on one H200.", "PBEsol transmission in our DFT code, 2 runs (436 to 437 atoms): 451 to 466 s each on one H200.", "LAK transmission in our DFT code, 2 runs (436 to 437 atoms): 575 to 591 s each on one H200.", "r²SCAN relaxation of the boundary with its guests taken out again, in our DFT code (294 atoms): 31 s on one H200."]}